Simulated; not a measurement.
{"formula": "K3WBr2Cl6", "space_group": "C2/m", "property": "band gap", "method": {"name": "HSE06, without phonons or spin–orbit coupling", "program": "dft", "known_error": "In our one test on a magnet of a 4d or 5d metal HSE06's gap was about 2 eV wider than the measured one, and in 44 magnetic insulators of 3d metals it missed by 0.7 eV on average."}, "notes": ["The least direct gap is taken within one spin.", "Spin–orbit coupling, which is left out, may change this gap.", "An atomic sphere holds only a third to three quarters of a 4d or 5d ion's spin.", "Coordinates of k are in the reciprocal axes of the conventional cell.", "The remaining notes are on the crystal's structure and ground state.", "The magnetic orders were compared without spin–orbit coupling, which is strong on W, and can change which is lowest.", "r²SCAN+U+rVV10 can choose the wrong magnetic order, or give one to a crystal that really has none.", "A U can give moments to a compound with one d electron that really has none, as it does the metal SrVO₃, and VO₂, whose ions really pair."], "caution": "The crystal's structure or ground state is in some doubt; see the notes after the results.", "structure": {"cell": {"a": 15.953, "b": 8.509, "c": 5.523, "beta": 91.44}, "sites": [["K", "2a", 0, 0, 0], ["K", "4f", 0.25, 0.25, 0.5], ["W", "2d", 0, 0.5, 0.5], ["Br", "4i", 0.1941, 0, 0.0915], ["Cl", "4i", 0.3826, 0, 0.7481], ["Cl", "8j", 0.0648, 0.304, 0.7348]], "relaxed_in": "r²SCAN+U+rVV10 (U = 3 eV on W)", "starting_structure": "a calculated one from the Alexandria database"}, "values": {"band_gap_eV": 1.31, "gap_type": "indirect", "valence_top_at": "zone-boundary point k = (1, 0, −0.5)", "conduction_bottom_at": "zone-boundary point k = (0, 0, 0.5)", "least_direct_gap_eV": 1.34, "least_direct_gap_at": "zone-boundary point k = (0, 0, 0.5)", "band_gap_with_spin_orbit_eV": null, "sizes_of_the_largest_moments_within_atomic_spheres_μB": {"W": 0.61}}, "ground_state": {"method": "r²SCAN+U+rVV10", "program": "dft", "energy_above_hull_meV_per_atom": 104, "band_gap_eV": 1.0, "band_gap_with_spin_orbit_eV": 0.82, "magnetic_order": "ferromagnetic", "kind_of_order_is_decided_in_this_method": false}, "notes_on_the_results": {"notes": ["Both edges belong to the majority spin.", "HSE06 with spin–orbit coupling isn't set up here for magnets. The change that the coupling makes in r²SCAN+U+rVV10 would leave a gap of 1.13 eV, but what it does to this partly filled shell there needn't hold in HSE06.", "The remaining notes are on the crystal's structure and ground state.", "The magnetic order is undecided, since the lowest states are too close to rank with confidence.", "The gap in r²SCAN+U+rVV10 may be too narrow, but a U on Mo or W can also open a gap in a crystal that is really a metal."]}, "run_times": {"this_property": ["HSE06 single point with band energies, 2 runs (12 atoms, 30 k-points, bands at 6 k-points, spin-polarised): 32 s each on 16 vCPUs (AMD EPYC).", "PBEsol+U single point, 2 runs (12 atoms, 9 k-points, spin-polarised): 4 s each on 4 vCPUs (AMD EPYC).", "PBEsol+U search for the lowest filling of the orbitals (12 atoms, 9 k-points, spin-polarised, light settings): 25 s on 4 vCPUs (AMD EPYC).", "Together these used 19 vCPU-minutes."]}}